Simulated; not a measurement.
{"fragment": "SiH2I2", "formula": "SiH2I2", "covered_by": "iPr-dad*, 1 in the cell, or 0.6 a nm²", "abbreviations": {"iPr-dad": "1,4-diisopropyl-1,4-diazabutadiene, C8H16N2"}, "face": "NiSi(111)", "about": "Part of a network of reactions for the thermal atomic layer deposition of NiSi on itself. The slab was cut from the crystal at rev-vdW-DF2's lattice (a = 5.156, b = 3.364, c = 5.600 Å), and is 8.2 Å thick, with its lowest 57% of atoms held and Ni and Si outermost. In rev-vdW-DF2 it had the lowest surface energy, by only 1 to 3%, of 39 endings of 9 low-index faces that aren't polar, each in its smallest cell, at chemical potentials midway between those of the film's equilibria with its two neighbouring solids. In rev-vdW-DF2's tests of this slab with Cl, CO and an adatom, a finer k-mesh than the energies' moved an energy of adsorption by up to 0.01 eV (0.8%), a wider cell (where the site was the same) by 0.009 eV (0.7%), and more held layers by 0.03 eV (2.3%), where the percentages are of those energies' mean size.", "method": "Plane-wave PAW DFT in our DFT code. rev-vdW-DF2 made the structures and vibrations, from starts that learned potentials proposed, and r²SCAN+rVV10, optB88-vdW and RPBE are single points on those structures. optB88-vdW is close kin to rev-vdW-DF2, so their agreement shows little. RPBE has no dispersion, so it binds large fragments too weakly, to the slab and to each other. A star marks what is adsorbed. Energies are electronic, with no zero-point energy unless they say so. PET-MAD ran with D3 dispersion. The slab is Ni56Si64, with its lowest 68 atoms held, in a cell of 1.54 nm² by 27.5 Å, with a dipole correction. Its k-mesh is 2×2 shifted for structures and 3×3 shifted for energies, which are extrapolated from a Gaussian smearing of 0.2 eV. Each energy had a search for lower electronic states. rev-vdW-DF2's also tested for a magnet, and the other methods have spin only where it found one. In a bond or a structure the slab's atoms are marked (s) and the layer's (l), and z is from the slab's highest atom under the layer alone. Atoms count as bonded within 1.22 times the sum of their covalent radii plus 0.1 Å, and hollows of different stacking aren't told apart. Wavenumbers are with the slab held still, so by the reduced mass the stretch of a bond to one of its atoms is too low, by up to about half where that atom is much the lighter. The layer is held still too, so the stretch of a heavy atom's bond to one of its light atoms can be several times too low. The layer's copies are spectators, and whatever the equation names is added to them. Every structure has that same count, which stay whole on the slab but are arranged anew, and its energy is taken against the layer alone, as its own search arranged it, which needn't be the lowest way. What is added can squeeze the spectators into the rest of a small cell, which can cost more than on a wide face at this coverage. Only a metal atom that is added, bare or in a complex, may bond to spectators, and not if one of its ligands is their like. Any other bond to one counts as another species, and so as another step. Whether such a layer would form, or last at a process's temperature, isn't tested here.", "the_layer_alone_in_rev-vdW-DF2": {"copies_by_their_bonds": {"C to 1 Si; N to 1 Si (×2)": 1}}, "known_errors": ["Against 9 binding energies of H, O and small molecules on Ru, Rh and Ir, derived from measurements, the mean absolute error was 0.33 eV (29% of the mean size) in rev-vdW-DF2, 0.49 (43%) in r²SCAN+rVV10, 0.33 (29%) in optB88-vdW and 0.29 (25%) in RPBE. In rev-vdW-DF2, all of them were too strong. RPBE's error is mostly that of NH₃ and two alkanes, which it binds too weakly or not at all. In rev-vdW-DF2, 7 differences between them of over 0.2 eV (0.61 on average) were 25% off, and 100% had the right sign. So rev-vdW-DF2 missed our pass mark (0.2 eV and 25%, with differences under 50% off and 85% right in sign). Trends between faces are barely tested. No measured case had a halogen, a precursor or a large ligand, or was on Mo or a compound.", "That check is of clean faces. Among spectators only two values were checked, water's binding among O on Ru and CO's barrier to burning among O on Rh (with 0.44 of a layer, against the measured 0.5), and the mean absolute error was 0.18 eV (20% of the mean size) in rev-vdW-DF2, 0.33 (37%) in r²SCAN+rVV10, 0.18 (21%) in optB88-vdW and 0.27 (30%) in RPBE. These are too few for a pass.", "A lower arrangement may exist. A fragment that is no step's reactant has seldom had such a start.", "Of 161 random states and tops on covered faces, a search twice as long from another seed found one lower by over 0.1 eV for 29 (18%), by 1.12 eV at most, and only a higher one for 25. It found one for 1 of the 2 that had none.", "In 14 random cases with no spin in the narrower cells, VASP's r²SCAN+rVV10 gave the saddles' heights over their two ends within 0.008 eV of this program's on average (1.0% of their mean size), and 0.04 eV at worst."], "search": "The learned potential PET-MAD relaxed 56 starts, and then 48 changes to the lowest. The starts brought the free molecule down onto the layer or into a hole in it, or took its poses from the clean face, so a lower form may lie behind a barrier. Some were set aside, as it broke up (2 starts). Another learned potential relaxed the lowest again. DFT relaxed 7 of the proposed structures. The given state is from one that was taken from the path of a step.", "reaction": "SiH2I2(g) → SiH2I2*", "its_energy_eV": {"covered": {"rev-vdW-DF2": -1.95, "r²SCAN+rVV10": -2.21, "optB88-vdW": -1.98, "RPBE": -0.59, "range": "1.62 eV, 96% of their mean size (0.26 eV without RPBE)", "signs": "agree"}}, "entrance": "PET-MAD pressed the molecule through the layer onto the slab and lifted it off in several ways, and DFT relaxed only the highest point of the lowest one or two, with the height of its centre held and springs that keep its bonds from stretching far, which can raise it. A point whose layer then moved by over 0.8 Å is passed over, so the easiest way in may be lower. It lay 4.3 Å from the slab, and at -0.41 eV against the free molecule in rev-vdW-DF2. So no clear barrier over the gas was seen, but the potential may hide one further in. The layer moved by up to 0.5 Å in that relaxation, so a point further in may lie higher.", "in_rev-vdW-DF2": {"bonded": "I to 1 Si (×2); Si to 1 Si", "bonds_to_the_slab_Å": {"I1–Si(s)": [2.65], "Si2–Si(s)": [2.38], "I5–Si(s)": [2.69]}, "own_bonds_Å": {"I1–Si2": 2.88, "Si2–H3": 1.49, "Si2–H4": 1.5, "Si2–I5": 2.81}, "bader_charge_e": -0.62, "bader_charges_e": {"I1": -0.39, "Si2": 1.46, "H3": -0.64, "H4": -0.64, "I5": -0.41}, "work_function_eV": {"the_layer_alone": 3.88, "with_it": 3.93}, "to_the_nearest_spectators_Å": ["I1–H(l) 2.76"], "structure_Å": "I1 0.00 0.00 2.46; Si2 -2.75 -0.81 2.19; H3 -2.28 -2.00 2.96; H4 -3.11 0.33 3.10; I5 -5.34 -1.86 2.40; Si(s) 0.72 0.00 -0.09; Si(s) -2.55 -0.78 -0.19; Si(s) -5.05 -2.88 -0.07; H(l) 2.37 1.39 2.14"}, "notes": ["So that value says nothing of the layer's effect, and isn't given."], "doubts": ["Some of these results are doubtful; see the notes after them."], "notes_on_the_results": {"doubts": ["In rev-vdW-DF2 2 of 7 starts of SiH2I2* didn't stay as they were. The lowest of those became SiH2I* + I*, 0.12 eV below the given state, which may be short-lived."]}, "run_times": ["a search for a fragment's layers with the learned potential PET-MAD (276 atoms): 7,691 s on 16 vCPUs (AMD EPYC).", "anneals by molecular dynamics, and relaxations with a learned potential, and not DFT (146 atoms): 81 s on one shared H100.", "relaxations with a learned potential, and not DFT, 2 runs (146 to 151 atoms): 2 to 3 s each on one shared H100.", "rev-vdW-DF2 relaxation of a slab in our DFT code, 11 runs (146 to 151 atoms): 213 to 2,228 s each on 16 vCPUs (AMD EPYC, Intel Xeon).", "rev-vdW-DF2 single point on a slab in our DFT code, with a search for lower electronic states, 6 runs (146 to 151 atoms): 63 to 1,365 s each on 16 vCPUs (AMD EPYC, Intel Xeon).", "a search for a fragment's poses with the learned potential PET-MAD (125 atoms): 638 s on 16 vCPUs (Intel Xeon).", "a search for a fragment's poses among spectators with the learned potential PET-MAD (151 atoms): 1,196 s on 16 vCPUs (Intel Xeon).", "r²SCAN+rVV10 single point on a slab in our DFT code, with a search for lower electronic states, 4 runs (146 to 151 atoms): 459 to 829 s each on 16 vCPUs (AMD EPYC, Intel Xeon).", "optB88-vdW single point on a slab in our DFT code, with a search for lower electronic states, 4 runs (146 to 151 atoms): 128 to 381 s each on 16 vCPUs (AMD EPYC, Intel Xeon).", "RPBE single point on a slab in our DFT code, with a search for lower electronic states, 4 runs (146 to 151 atoms): 86 to 277 s each on 16 vCPUs (AMD EPYC, Intel Xeon).", "rev-vdW-DF2 force constants of an adsorbate by finite differences in our DFT code (151 atoms): 1,096 s on 16 vCPUs (Intel Xeon).", "rev-vdW-DF2 relaxation with a molecule's height held in our DFT code, with the learned potential PET-MAD choosing the steps, 2 runs (151 atoms): 402 to 779 s each on 16 vCPUs (AMD EPYC)."]}